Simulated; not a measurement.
{"formula": "KCa2NpO6", "space_group": "R3", "property": "effective masses", "method": {"name": "r²SCAN without spin–orbit coupling or phonons, as the bare bands' conductivity masses, averaged over each edge's carriers at 300 K", "program": "The DFT code and BoltzTraP2 26.3.1"}, "notes": ["A carrier's mass is the harmonic mean over directions.", "The distance to the next band is the least at one k-point, among the states within 0.1 eV of the edge.", "A density-of-states mass gives the effective density of states at 300 K, and can lie under the conductivity mass where a band isn't parabolic.", "Values are capped at 50 mₑ. A heavier mass is only rough, and the interpolation's noise can make it far too light.", "In reality an actinide's 5f bands are much changed by spin–orbit coupling and by correlation, which are left out, so the figures for any edge that is made of them are only a rough guide.", "Coordinates of k are in the reciprocal axes of the conventional cell.", "The remaining notes are on the crystal's structure and ground state.", "Where empty 5f levels set the gap, that in r²SCAN can be far narrower than a hybrid functional's, and we haven't tested it against measurement.", "With spin–orbit coupling a gap in r²SCAN is usually too narrow, so it needn't be nearer the real one than the gap without."], "caution": "Some of these results are doubtful; see the notes after them.", "structure": {"cell": {"a": 5.909, "c": 15.713}, "sites": [["K", "3a", 0, 0, 0], ["Ca", "3a", 0, 0, 0.2128], ["Ca", "3a", 0, 0, 0.7326], ["Np", "3a", 0, 0, 0.5274], ["O", "9b", 0.0389, 0.3637, 0.1289], ["O", "9b", 0.095, 0.7088, 0.2749]], "relaxed_in": "r²SCAN", "starting_structure": "a calculated one from the Alexandria database"}, "values": {"electron_mass_mₑ": "over 50", "electron_masses_by_direction_mₑ": {"in the ab plane": "over 50", "along c": "over 50"}, "electron_density_of_states_mass_mₑ": "over 50", "conduction_bottom_at": "Γ", "distance_to_the_next_conduction_band_eV": 0.91, "hole_mass_mₑ": 4.8, "hole_masses_by_direction_mₑ": {"in the ab plane": 4.8, "along c": 4.9}, "hole_density_of_states_mass_mₑ": 3.8, "effective_density_of_valence_states_at_300_K_per_cm3": 1.9e+20, "valence_top_at": "zone-boundary point k = (0, 0, 1.5)", "distance_to_the_next_valence_band_eV": 0.18}, "ground_state": {"method": "r²SCAN", "program": "dft", "energy_above_hull_meV_per_atom": 72, "magnetic_order": "none"}, "notes_on_the_results": {"notes": ["The conduction band comes within 0.02 eV of its bottom at the zone-boundary point k = (0, 0, 1.5) too.", "Electrons, whose edge lies at Γ: 2900 mₑ in the ab plane and 5900 along c, with a harmonic mean of 3500. Their band comes within 0.02 eV of that edge at the zone-boundary point k = (0, 0, 1.5), where the gap counts as direct. Their density-of-states mass, with all bands and valleys, is 54 mₑ. At the edge's own wavevector, the next band lies 0.95 eV higher. Among the states within 0.1 eV of the edge, that vertical distance falls to about 0.91 eV.", "With spin–orbit coupling the conduction bottom is at a point near k = (0, 0.25, 0.37), so the electrons' masses may differ from these.", "The gap of these bands, 1.53 eV, is well under HSE06's with spin–orbit coupling, 2.90, so their edges may be other states than the real ones, or have other shapes."], "on_the_method": {"known_error": "We have no test on bands as narrow as its electrons' and holes', whose masses depend strongly on the functional, and whose real carriers often hop as small polarons."}}, "run_times": {"this_property": ["r²SCAN single point with band energies, 2 runs (10 atoms, 4×4×4 k-mesh): 13 s (bands at 60 k-points) and 19 s (bands at 129 k-points) on 4 vCPUs (AMD EPYC).", "r²SCAN single point with band energies, 2 runs (10 atoms, 4×4×4 k-mesh, bands at 320 k-points): 8 to 23 s each on 16 vCPUs.", "BoltzTraP2, band interpolation and Boltzmann transport (10 atoms, 5 bands, 149 irreducible k-points): 4 s on 4 vCPUs (AMD EPYC).", "Together these used 11 vCPU-minutes."]}}